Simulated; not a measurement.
{"formula": "Rb2CdBr3Cl", "space_group": "Immm", "property": "Bader charges", "method": {"name": "r²SCAN+rVV10, with Bader's analysis of the density", "program": "our DFT code", "known_error": "In our tests on over 100 crystals, our DFT code's and VASP's mean charges of an element differed by 0.01 e in the median, and by about 0.3 e at most, in perchlorates, where our DFT code's match a calculation with all the electrons."}, "notes": ["Sites are numbered by element in the order of the structure's list, and are given only where an element's atoms differ by 0.05 e or more.", "A Bader charge is not an oxidation state: in a salt it's usually smaller, and in an alloy it also counts how the atoms share the space.", "Our own script averages the atoms' charges, and gives any maximum of the density on a bond between two like atoms of a non-metal or metalloid to those atoms.", "The remaining notes are on the crystal's structure and ground state.", "The gap of a halide in r²SCAN+rVV10 is typically 25 to 35% too narrow, by our tests."], "structure": {"cell": {"a": 5.217, "b": 5.42, "c": 16.896}, "sites": [["Rb", "4i", 0, 0, 0.3622], ["Cd", "2a", 0, 0, 0], ["Br", "2d", 0.5, 0, 0.5], ["Br", "4i", 0, 0, 0.1625], ["Cl", "2b", 0, 0.5, 0.5]], "relaxed_in": "r²SCAN+rVV10", "starting_structure": "a calculated one from the Alexandria database"}, "values": {"mean_charges_e": {"Rb": 0.87, "Cd": 1.13, "Br": -0.71, "Cl": -0.73}, "charges_of_unlike_sites_e": {"Br1": -0.67, "Br2": -0.73}, "mean_basin_volumes_Å3": {"Rb": 29.8, "Cd": 15.9, "Br": 41.9, "Cl": 30.2}}, "ground_state": {"method": "r²SCAN+rVV10", "program": "our DFT code", "energy_above_hull_meV_per_atom": 17, "magnetic_order": "none"}, "notes_on_the_results": {"notes": ["The basins leave out 3% of the cell, where the density is under 0.001 electrons per bohr³."]}, "run_times": {"this_property": ["Our DFT code, r²SCAN+rVV10 single point with Bader charges (7 atoms, 147 k-points): 20 s on 4 vCPUs (Intel Xeon)."]}}